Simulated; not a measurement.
{"fragment": "MoCl2", "formula": "MoCl2", "face": "Mo(110)", "about": "Part of a network of reactions for the thermal atomic layer deposition of Mo on itself. The slab was cut from the crystal at rev-vdW-DF2's lattice (a = 3.149 Å), and is 6.7 Å thick, with its lowest 50% of atoms held. In rev-vdW-DF2's tests of this slab with Cl, CO and an adatom, a finer k-mesh than the energies' moved an energy of adsorption by up to 0.03 eV (1.5%), a wider cell (where the site was the same) by 0.02 eV (0.8%), and more held layers by 0.02 eV (0.9%), where the percentages are of those energies' mean size. ", "method": "Plane-wave PAW DFT. rev-vdW-DF2 made the structures and vibrations, from starts that learned potentials proposed, and r²SCAN+rVV10, optB88-vdW and RPBE are single points on those structures. optB88-vdW is close kin to rev-vdW-DF2, so their agreement shows little, and RPBE has no dispersion, so it binds large fragments too weakly. A star marks what is adsorbed. Each fragment is alone in its cell on a clean face, where a film that grows is crowded and rough. Energies are electronic, with no zero-point energy unless they say so. The slab is Mo64, with its lowest 32 atoms held, in a cell of 1.12 nm² by 22.5 Å, with a dipole correction. Its k-mesh is 2×2 shifted for structures and 3×3 for energies, which are extrapolated from a Gaussian smearing of 0.2 eV. Each energy had a search for lower electronic states. rev-vdW-DF2's also tested for a magnet, and the other methods have spin only where it found one. Free molecules and solids were relaxed in rev-vdW-DF2 too, in cells and meshes of their own, and each method has one cutoff for them and the slab. Atoms count as bonded within 1.22 times the sum of their covalent radii plus 0.1 Å, and hollows of different stacking aren't told apart. Wavenumbers are with the slab held still, so by the reduced mass the stretch of a bond to one of its atoms is too low, by up to about half where that atom is much the lighter.", "search": "The learned potential PET-MAD relaxed 48 starts, which were made by docking it at random sites. It then tried 32 changes to the lowest. Another learned potential relaxed 48 more starts. DFT relaxed 5 of the proposed structures.", "known_errors": ["Against 9 binding energies of H, O and small molecules on Ru, Rh and Ir, derived from measurements, the mean absolute error was 0.33 eV (29% of the mean size) in rev-vdW-DF2, 0.49 (43%) in r²SCAN+rVV10, 0.33 (29%) in optB88-vdW and 0.29 (25%) in RPBE. In rev-vdW-DF2, all of them were too strong. RPBE's error is mostly that of NH₃ and two alkanes, which it binds too weakly or not at all. In rev-vdW-DF2, 7 differences between them of over 0.2 eV (0.61 on average) were 25% off, and 100% had the right sign. So rev-vdW-DF2 missed our pass mark (0.2 eV and 25%, with differences under 50% off and 85% right in sign). Trends between faces are barely tested. No measured case had a halogen, a precursor or a large ligand, or was on Mo or a compound.", "In all 26 whole reactions that were checked against tabulated enthalpies (of metal halides, carbonyls and RuO₄), all four methods put the way from the gaseous precursor to the film too far uphill, by a mean 1.6 to 1.9 eV a molecule (47% to 57% of the mean size). Their spread doesn't show this error, and how it's shared among the steps is unknown.", "A random 75 early fragments were searched again, about three times as hard and from another seed. In rev-vdW-DF2 that found a state over 0.1 eV lower (3% of a mean formation energy) in 6 of them, by at most 0.8 eV. The larger ones among them had had about 50 to 65 starts on PET-MAD, where later ones have 112."], "first_starts_that_became_something_else_on_PET-MAD": {"MoCl* + Cl*": 16, "Mo* + 2 Cl*": 6}, "formation_energy_eV": {"reaction": "Mo(solid) + 2 HCl(g) → MoCl2* + H2(g)", "rev-vdW-DF2": -2.91, "r²SCAN+rVV10": -3.09, "optB88-vdW": -3.1, "RPBE": -2.19, "range": "0.91 eV, 32% of their mean size (0.19 eV without RPBE)", "signs": "agree"}, "in_rev-vdW-DF2": {"bonded": "Mo to 4 Mo; Cl to 1 Mo (×2)", "bonds_to_the_slab_Å": {"Mo1–Mo(s)": [2.46, 2.46, 2.95, 2.95], "Cl2–Mo(s)": [2.53], "Cl3–Mo(s)": [2.53]}, "own_bonds_Å": {"Mo1–Cl2": 2.38, "Mo1–Cl3": 2.38}, "bader_charge_e": -0.68, "bader_charges_e": {"Mo1": 0.49, "Cl2": -0.58, "Cl3": -0.58}, "work_function_eV": {"clean": 4.84, "with_it": 4.77}, "d_band_centre_of_the_bonded_atoms_when_clean_eV": -0.21, "largest_move_of_a_slab_atom_Å": 0.15, "wavenumbers_cm-1": "76 77 82 126 168 177 200 282 325", "poses_and_their_eV_above_it_on_the_structures_mesh": [["Mo to 4 Mo; Cl to 1 Mo (×2)", 0.0], ["Mo to 4 Mo; Cl to 3 Mo; Cl to 2 Mo", 0.19], ["Mo to 4 Mo; Cl to 1 Mo; Cl to 2 Mo", 0.29], ["Mo to 3 Mo; Cl to 2 Mo (×2)", 0.51]], "structure_Å": "Mo1 0.00 0.00 1.94; Cl2 1.86 -1.31 2.65; Cl3 -1.85 1.31 2.64; Mo(s) -0.91 -1.29 0.05; Mo(s) -1.89 1.34 0.11; Mo(s) 1.90 -1.34 0.12; Mo(s) 0.91 1.29 0.05"}, "run_times": ["a search for a fragment's poses with the learned potential PET-MAD (67 atoms): 93 s on 16 vCPUs (AMD EPYC).", "relaxations with a learned potential, and not DFT (67 atoms): 5 s on one shared H100.", "rev-vdW-DF2 relaxation of a slab, 6 runs (64 to 67 atoms): 29 to 98 s each on 16 vCPUs (AMD EPYC).", "rev-vdW-DF2 single point on a slab, with a search for lower electronic states, 3 runs (64 to 67 atoms): 19 to 242 s each on 16 vCPUs (AMD EPYC).", "r²SCAN+rVV10 single point on a slab, with a search for lower electronic states, 2 runs (64 to 67 atoms): 109 to 123 s each on 16 vCPUs (AMD EPYC).", "optB88-vdW single point on a slab, with a search for lower electronic states, 2 runs (64 to 67 atoms): 37 to 44 s each on 16 vCPUs (AMD EPYC).", "RPBE single point on a slab, with a search for lower electronic states, 2 runs (64 to 67 atoms): 28 to 32 s each on 16 vCPUs (AMD EPYC).", "rev-vdW-DF2 force constants of an adsorbate by finite differences in the DFT code (67 atoms): 172 s on 16 vCPUs (AMD EPYC)."]}